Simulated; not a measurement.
{"material": "amorphous Mg₂Ta₂O₇ on monolayer WS₂", "family": "amorphous insulators on monolayer channels", "design": {"channel": "WS2", "host": "Ta", "guest": "Mg", "share": 0.5, "nitrogen": 0}, "what": "one cell of amorphous Mg₂Ta₂O₇", "formula": "Mg20Ta20O70", "method": "Quenched from the melt with the learned potential PET-MAD, which also gave the vibrations, and relaxed with its cell in r²SCAN (our DFT code). The gap with vibrations is from one snapshot, so its difference from the gap at rest is noisy. A gap is at Γ. It passes over one filled level for every 20 anions, and up to as many empty ones that are spread over fewer than ten atoms. The optical permittivity is from r²SCAN in VASP.", "check_against_measurements": {"summary": "This method failed its check, against 20 barriers for holes by photoemission on MoS₂ and WS₂ of one or more layers. A change of insulator was 1.31 eV off (root mean square), where 0.5 was allowed and predicting no change gives 1.28. The values were 1.0 eV off, and the worst, one each of TiO₂ and ZnO, 2.5 eV. Three changes of channel on silica were 0.95 eV off, against 0.57. Six conduction edges by internal photoemission were from 0.4 eV too low to 1.4 eV too high. These figures are from before hydrogen was tethered to the anions in the melt. The channel's gap, which the barrier for electrons subtracts, is unchecked, as are the density, the permittivity and the bonds.", "properties": {}}, "caveats": ["By our own rule, a cell is partly crystallised if its cations' strongest Bragg peak is over half a perfect crystal's. Glassy ones have 0.15 to 0.4 of it, and some lie between.", "The hybrid's gaps of these glasses can miss those of real films by about 2 eV either way. Silica's is 9.9 eV against a measured 8.9 (Afanas'ev and Stesmans, 2000)."], "quench_ps": 15.3, "partly_crystallised": false, "density_g_cm3": 5.877, "optical_permittivity_zz": 3.471, "gap_ev": {"r2scan": 4.062, "hse06": 5.156, "dielectric_dependent_pbe0": 6.285, "dielectric_dependent_pbe0_with_vibrations": 6.277}, "cations": {"Mg": {"anions_around": 4.85, "median_bond_angstrom": 2.036}, "Ta": {"anions_around": 5.65, "median_bond_angstrom": 1.962}}, "largest_force_left_ev_angstrom": 0.038, "structure_from_learned_potential": {"lattice_angstrom": [[11.409, 0.0, 0.0], [0.0, 11.409, 0.0], [0.0, 0.0, 11.409]], "sites_fractional": [["O", 0.5456, 0.0602, 0.949], ["O", 0.8752, 0.5349, 0.3114], ["O", 0.5673, 0.808, 0.9562], ["O", 0.4508, 0.954, 0.768], ["O", 0.6319, 0.1508, 0.5509], ["Mg", 0.9188, 0.0788, 0.4133], ["O", 0.0933, 0.3374, 0.7216], ["O", 0.0843, 0.2358, 0.0021], ["O", 0.373, 0.754, 0.3343], ["Ta", 0.0911, 0.2129, 0.1837], ["O", 0.2446, 0.5561, 0.3429], ["Mg", 0.5397, 0.0476, 0.1255], ["O", 0.5879, 0.8249, 0.309], ["O", 0.0591, 0.9636, 0.4588], ["Mg", 0.7071, 0.4169, 0.0247], ["O", 0.8292, 0.2424, 0.3906], ["Mg", 0.9791, 0.6883, 0.675], ["Ta", 0.988, 0.5782, 0.955], ["Mg", 0.2034, 0.0842, 0.4207], ["Ta", 0.4658, 0.1592, 0.4608], ["Mg", 0.9176, 0.2848, 0.9947], ["O", 0.7138, 0.4532, 0.4444], ["O", 0.5663, 0.2928, 0.4011], ["Mg", 0.5863, 0.727, 0.6317], ["O", 0.7627, 0.2931, 0.907], ["O", 0.323, 0.74, 0.7389], ["O", 0.27, 0.1995, 0.8201], ["O", 0.9473, 0.2983, 0.1788], ["O", 0.1259, 0.5092, 0.9053], ["O", 0.2317, 0.7989, 0.5277], ["O", 0.2656, 0.9933, 0.9666], ["Mg", 0.0545, 0.8202, 0.1363], ["O", 0.2365, 0.394, 0.5557], ["O", 0.8011, 0.7339, 0.3555], ["O", 0.5443, 0.3139, 0.786], ["O", 0.4575, 0.4261, 0.2049], ["Ta", 0.0437, 0.0241, 0.6604], ["Ta", 0.749, 0.8841, 0.3106], ["Ta", 0.4357, 0.8982, 0.3824], ["O", 0.9879, 0.8654, 0.6822], ["Ta", 0.2581, 0.2634, 0.6669], ["O", 0.4069, 0.2209, 0.609], ["O", 0.8848, 0.8444, 0.1912], ["O", 0.1598, 0.1499, 0.5864], ["O", 0.3846, 0.1198, 0.1349], ["Ta", 0.2679, 0.6717, 0.2366], ["O", 0.6965, 0.6739, 0.1316], ["Mg", 0.8558, 0.6629, 0.2018], ["Ta", 0.292, 0.9732, 0.1297], ["O", 0.696, 0.0796, 0.7695], ["O", 0.0616, 0.161, 0.3381], ["O", 0.2079, 0.9602, 0.6947], ["O", 0.5567, 0.4728, 0.9678], ["Ta", 0.0945, 0.8042, 0.4498], ["Mg", 0.3667, 0.2771, 0.1883], ["O", 0.0532, 0.403, 0.4409], ["Ta", 0.3414, 0.8735, 0.6585], ["Ta", 0.8406, 0.9717, 0.0744], ["Mg", 0.3823, 0.0798, 0.878], ["O", 0.5386, 0.5778, 0.7116], ["O", 0.6772, 0.9303, 0.1378], ["O", 0.2521, 0.562, 0.1102], ["Ta", 0.6095, 0.9346, 0.8522], ["Ta", 0.6887, 0.2423, 0.7762], ["O", 0.1344, 0.0525, 0.1438], ["Ta", 0.4766, 0.4741, 0.8124], ["O", 0.9902, 0.9227, 0.0067], ["O", 0.3401, 0.2251, 0.3767], ["O", 0.5261, 0.0459, 0.3428], ["Ta", 0.829, 0.597, 0.4663], ["Mg", 0.9301, 0.875, 0.8479], ["O", 0.2275, 0.8137, 0.1254], ["O", 0.9418, 0.6917, 0.8447], ["Mg", 0.9337, 0.3806, 0.328], ["O", 0.4459, 0.6614, 0.1437], ["O", 0.4706, 0.8267, 0.5383], ["O", 0.1237, 0.5904, 0.6667], ["Mg", 0.7364, 0.0059, 0.6117], ["Mg", 0.246, 0.591, 0.7897], ["Ta", 0.5676, 0.7714, 0.1204], ["Mg", 0.1993, 0.3391, 0.9104], ["Mg", 0.7996, 0.2069, 0.2082], ["Mg", 0.2216, 0.3917, 0.3827], ["O", 0.4471, 0.9018, 0.1506], ["O", 0.0106, 0.0596, 0.8128], ["O", 0.2886, 0.9676, 0.3136], ["O", 0.336, 0.3549, 0.0188], ["Mg", 0.6057, 0.4146, 0.2849], ["O", 0.8279, 0.0405, 0.2536], ["O", 0.721, 0.6673, 0.5571], ["Ta", 0.0744, 0.4474, 0.6009], ["O", 0.9733, 0.7062, 0.5014], ["O", 0.2026, 0.3214, 0.2208], ["O", 0.325, 0.4193, 0.7606], ["O", 0.7749, 0.9214, 0.9247], ["Mg", 0.1066, 0.0634, 0.9554], ["O", 0.8515, 0.1311, 0.0502], ["O", 0.3761, 0.0164, 0.5079], ["O", 0.6983, 0.335, 0.1709], ["O", 0.9147, 0.5171, 0.5948], ["Ta", 0.712, 0.2918, 0.4922], ["O", 0.1146, 0.7523, 0.2962], ["O", 0.9041, 0.0844, 0.5912], ["Ta", 0.399, 0.4984, 0.0636], ["O", 0.7642, 0.3187, 0.6506], ["O", 0.7697, 0.9529, 0.4529], ["O", 0.878, 0.4635, 0.9881], ["O", 0.9972, 0.6601, 0.0936], ["O", 0.3778, 0.5756, 0.9065], ["O", 0.6621, 0.8675, 0.7082]]}, "structure_after_r2scan": {"lattice_angstrom": [[11.274, -0.142, 0.073], [-0.142, 11.347, 0.229], [0.073, 0.229, 11.548]], "sites_fractional": [["O", 0.5672, 0.0857, 0.924], ["O", 0.8684, 0.5332, 0.3155], ["O", 0.5653, 0.819, 0.9605], ["O", 0.4561, 0.962, 0.7633], ["O", 0.625, 0.1327, 0.5427], ["Mg", 0.9196, 0.0787, 0.4121], ["O", 0.0833, 0.3338, 0.7159], ["O", 0.083, 0.2441, 0.0013], ["O", 0.3741, 0.7529, 0.3304], ["Ta", 0.0913, 0.2189, 0.181], ["O", 0.2424, 0.5541, 0.3405], ["Mg", 0.5511, 0.0583, 0.1016], ["O", 0.5885, 0.8282, 0.3059], ["O", 0.0617, 0.961, 0.4593], ["Mg", 0.7028, 0.4121, 0.0287], ["O", 0.8239, 0.2411, 0.3991], ["Mg", 0.9775, 0.6886, 0.6774], ["Ta", 0.9892, 0.5806, 0.9595], ["Mg", 0.2043, 0.0841, 0.4173], ["Ta", 0.4633, 0.1547, 0.4653], ["Mg", 0.9158, 0.2898, 0.9937], ["O", 0.7136, 0.4494, 0.4564], ["O", 0.561, 0.2977, 0.4153], ["Mg", 0.5758, 0.7135, 0.6308], ["O", 0.7539, 0.2902, 0.9145], ["O", 0.3409, 0.7357, 0.7299], ["O", 0.2516, 0.1953, 0.8217], ["O", 0.9462, 0.3029, 0.1817], ["O", 0.1249, 0.5121, 0.9058], ["O", 0.2353, 0.798, 0.5269], ["O", 0.2814, 0.0048, 0.965], ["Mg", 0.058, 0.8235, 0.1334], ["O", 0.2381, 0.3963, 0.5563], ["O", 0.8064, 0.7349, 0.3564], ["O", 0.5177, 0.2921, 0.8103], ["O", 0.4604, 0.4299, 0.2043], ["Ta", 0.0416, 0.0219, 0.6569], ["Ta", 0.7536, 0.8851, 0.3095], ["Ta", 0.4336, 0.8975, 0.3813], ["O", 0.9775, 0.8646, 0.6834], ["Ta", 0.252, 0.2633, 0.666], ["O", 0.401, 0.2122, 0.6138], ["O", 0.8881, 0.8472, 0.1879], ["O", 0.1593, 0.1491, 0.5836], ["O", 0.3992, 0.1282, 0.1312], ["Ta", 0.2676, 0.6723, 0.2331], ["O", 0.6968, 0.6833, 0.1372], ["Mg", 0.857, 0.6649, 0.2049], ["Ta", 0.2978, 0.9825, 0.1269], ["O", 0.71, 0.0664, 0.758], ["O", 0.0635, 0.1622, 0.3357], ["O", 0.206, 0.951, 0.6947], ["O", 0.5577, 0.4742, 0.969], ["Ta", 0.1003, 0.8033, 0.445], ["Mg", 0.3718, 0.2767, 0.1957], ["O", 0.0511, 0.4038, 0.443], ["Ta", 0.3453, 0.8779, 0.6552], ["Ta", 0.8474, 0.9741, 0.0697], ["Mg", 0.3917, 0.0961, 0.8629], ["O", 0.5399, 0.5564, 0.71], ["O", 0.6817, 0.9386, 0.1347], ["O", 0.2494, 0.565, 0.1089], ["Ta", 0.6158, 0.9307, 0.84], ["Ta", 0.6645, 0.2177, 0.8083], ["O", 0.1439, 0.0632, 0.141], ["Ta", 0.4721, 0.4615, 0.8205], ["O", 0.9988, 0.9297, 0.0038], ["O", 0.3376, 0.2241, 0.378], ["O", 0.5233, 0.0477, 0.349], ["Ta", 0.8259, 0.5945, 0.4692], ["Mg", 0.9356, 0.8773, 0.8509], ["O", 0.2319, 0.8211, 0.1235], ["O", 0.9446, 0.6938, 0.8481], ["Mg", 0.931, 0.3792, 0.3318], ["O", 0.4431, 0.6656, 0.1422], ["O", 0.4753, 0.8297, 0.5357], ["O", 0.1232, 0.591, 0.6665], ["Mg", 0.7403, 0.0006, 0.6046], ["Mg", 0.2492, 0.591, 0.7846], ["Ta", 0.5679, 0.7792, 0.1244], ["Mg", 0.2021, 0.3464, 0.9084], ["Mg", 0.7982, 0.2048, 0.214], ["Mg", 0.221, 0.3872, 0.3839], ["O", 0.4539, 0.9127, 0.1471], ["O", 0.0143, 0.0583, 0.8072], ["O", 0.2885, 0.9677, 0.3113], ["O", 0.3372, 0.3583, 0.0184], ["Mg", 0.6077, 0.4122, 0.2894], ["O", 0.8378, 0.0403, 0.2549], ["O", 0.7148, 0.6637, 0.554], ["Ta", 0.0715, 0.45, 0.5993], ["O", 0.9764, 0.7052, 0.5039], ["O", 0.2057, 0.3259, 0.2188], ["O", 0.3144, 0.415, 0.767], ["O", 0.7792, 0.922, 0.9252], ["Mg", 0.1251, 0.0826, 0.9371], ["O", 0.8505, 0.1358, 0.052], ["O", 0.3643, 0.0106, 0.5079], ["O", 0.6902, 0.3259, 0.1748], ["O", 0.9099, 0.5132, 0.599], ["Ta", 0.7067, 0.2855, 0.5059], ["O", 0.1149, 0.7511, 0.2935], ["O", 0.9054, 0.0839, 0.5855], ["Ta", 0.3979, 0.5025, 0.0641], ["O", 0.7278, 0.2974, 0.6697], ["O", 0.7715, 0.9473, 0.451], ["O", 0.8738, 0.4647, 0.9911], ["O", 0.9991, 0.6621, 0.0944], ["O", 0.378, 0.5736, 0.9038], ["O", 0.6597, 0.85, 0.711]]}, "run_times": ["r²SCAN and HSE06 on the channel in our DFT code, 2 runs (3 to 12 atoms): 22 to 28 s each on 16 vCPUs (AMD EPYC, Intel Xeon).", "melt, quench and vibrations of the glass with PET-MAD, 6 runs (110 atoms): 1,496 to 3,610 s each on 4 vCPUs (AMD EPYC).", "r²SCAN relaxation of the glass in our DFT code, 6 runs (110 atoms): 138 to 618 s each on 16 vCPUs (AMD EPYC, Intel Xeon).", "levels of the glass in our DFT code, once with HSE06 and twice with dielectric-dependent PBE0, 6 runs (110 atoms): 251 to 332 s each on 16 vCPUs (AMD EPYC).", "melt and quench of the film with PET-MAD, 16 runs (133 atoms): 2,240 to 2,686 s each on 4 vCPUs (AMD EPYC).", "relaxation of the sheet on the film with PET-MAD and D3, 16 runs (169 atoms): 433 to 660 s each on 4 vCPUs (AMD EPYC).", "r²SCAN+rVV10 relaxation of the stack in our DFT code, 16 runs (169 atoms): 65 to 116 s each on 16 vCPUs (AMD EPYC, Intel Xeon)."]}